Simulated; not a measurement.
{"formula": "Ba2MnGaTe5", "space_group": "Cmc2_1", "property": "electric field gradients and quadrupole couplings", "method": {"name": "r²SCAN+rVV10", "program": "dft", "known_error": "In our tests on 74 crystals, none a known magnet or with a U, 83 quadrupole couplings lay typically 10% from the measured ones, but small ones can be far off, and in four salts with nearly degenerate d orbitals Fe's Mössbauer splittings were mostly 1.6 to 3 times too large."}, "notes": ["The gradients are for atoms at rest. Vzz is the tensor's principal value of largest size. A coupling is the size of eQVzz/h, for the isotope's tabulated quadrupole moment Q (Stone, IAEA, INDC(NDS)-0833, 2021). A site's number counts its element's sites in the structure's order.", "Spin–orbit coupling is left out, which can move the gradients at and beside Te. In our tests it moved some heavy elements' by next to nothing, and Bi's in Bi₂Se₃ by over half.", "The gradients are those of the magnetic state, whose order, uneven filling of the orbitals or slight distortion can give a site a gradient or an asymmetry that the structure's symmetry forbids. Where it makes a site's atoms differ, the largest is given. An NQR line leaves out the hyperfine field of that order, which would split it.", "The remaining notes are on the crystal's structure and ground state.", "r²SCAN+rVV10 can give a metal moments that are too large, or that the real one lacks, and can choose the wrong order."], "caution": "Some of these results are doubtful; see the notes after them.", "structure": {"cell": {"a": 4.331, "b": 21.136, "c": 13.38}, "sites": [["Ba", "4a", 0, 0.1201, 0], ["Ba", "4a", 0, 0.1174, 0.3811], ["Mn", "4a", 0, 0.224, 0.6564], ["Ga", "4a", 0, 0.435, 0.2329], ["Te", "4a", 0, 0.0394, 0.6254], ["Te", "4a", 0, 0.2852, 0.0228], ["Te", "4a", 0, 0.3111, 0.2832], ["Te", "4a", 0, 0.3509, 0.6901], ["Te", "4a", 0, 0.4909, 0.4044]], "relaxed_in": "r²SCAN+rVV10", "starting_structure": "a calculated one from the Alexandria database"}, "values": {"sites": {"Ba1": {"Vzz_1e21_V_per_m2": -7.5, "asymmetry": 0.51, "isotope": "137Ba", "quadrupole_coupling_size_MHz": 42.8, "highest_NQR_line_MHz": 22.3}, "Ba2": {"Vzz_1e21_V_per_m2": 4.8, "asymmetry": 0.3, "isotope": "137Ba", "quadrupole_coupling_size_MHz": 27.4, "highest_NQR_line_MHz": 13.9}, "Mn": {"Vzz_1e21_V_per_m2": 1.94, "asymmetry": 0.75, "isotope": "55Mn", "quadrupole_coupling_size_MHz": 15.5, "highest_NQR_line_MHz": 4.26}, "Ga": {"Vzz_1e21_V_per_m2": 3.22, "asymmetry": 0.69, "Vzz_axis": "towards a neighbouring Te", "isotope": "69Ga", "quadrupole_coupling_size_MHz": 13.3, "highest_NQR_line_MHz": 7.17}, "Te1": {"Vzz_1e21_V_per_m2": -39.5, "asymmetry": 0.76}, "Te2": {"Vzz_1e21_V_per_m2": -30.1, "asymmetry": 0.28}, "Te3": {"Vzz_1e21_V_per_m2": -7.34, "asymmetry": 0.74}, "Te4": {"Vzz_1e21_V_per_m2": 9.98, "asymmetry": 0.97}, "Te5": {"Vzz_1e21_V_per_m2": 36.4, "asymmetry": 0.18}}}, "ground_state": {"method": "r²SCAN+rVV10", "program": "dft", "energy_above_hull_meV_per_atom": 69, "magnetic_order": "ferromagnetic", "kind_of_order_is_decided_in_this_method": false}, "notes_on_the_results": {"notes": ["By Löwdin's projections, Ga's p orbital along the axis of Vzz holds 0.61 electrons, and the two across it 0.66 each on average. These counts move charge from anions to cations, so they compare only between sites with like neighbours, and to about 0.03 electron. In our tests an imbalance of under 0.2 electron followed the gradient poorly.", "At Ba1, Ba2, Mn, Te1, Te2, Te3, Te4 and Te5, a coarser mesh of k-points may change the gradient by up to a quarter, or by 0.04 × 10²¹ V/m² where it is small.", "Where the asymmetry is near 1, Vzz's sign and axis say little.", "The remaining notes are on the crystal's structure and ground state.", "The crystal's relaxation moved far from the starting structure.", "The magnetic order is undecided, since the lowest states are too close to rank with confidence."]}, "run_times": {"this_property": ["r²SCAN+rVV10 single point with electric field gradients, 2 runs (18 atoms, spin-polarised): 2.8 min (160 k-points) and 3.9 min (375 k-points) on 16 vCPUs (AMD EPYC).", "r²SCAN+rVV10 single point (18 atoms, 160 k-points, spin-polarised): 3.8 min on 16 vCPUs (AMD EPYC).", "Together these used 2.8 vCPU-hours."]}}